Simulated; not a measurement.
{"formula": "SiC", "space_group": "F-43m", "property": "point defect", "of": {"defect": "Ni on Si's site"}, "method": {"name": "HSE06 supercell at one k-point, with the atoms relaxed from where r²SCAN left them after a search in PBEsol, and corrected for its size, with r²SCAN's changes of energy in a larger supercell of 144 atoms", "program": "VASP 6.6.1, with our DFT code for the band gap and the permittivities, and pydefect 0.10.1 for the correction", "known_error": "Twelve levels of V to Ni in five semiconductors, none an oxide or halide, lay 0.2 eV too near the valence band on average and up to 0.75; those tests had no larger supercell and no relaxation in the hybrid. This method failed a later check on 3d metals on a host atom's site, though it would have passed without the cases in Ge. It missed 10 of 29 measured levels, and we allowed at most a fifth. With each missed one put at a band edge, it was off by 22% of the gap on average, and a guess of mid-gap by 22%. That leaves out 16 more, which it hadn't settled or hadn't been run for. Of the 14 in hosts other than Ge it missed 1, and was off by 9%, against that guess's 22%."}, "notes": ["Only the nearest neighbours are listed, so longer bonds may be left out.", "The remaining notes are on the crystal's structure and ground state.", "The gap in r²SCAN is typically 20 to 30% too narrow, by our tests."], "caution": "Some of these results are doubtful; see the notes after them.", "values": {"host_band_gap_eV": 2.23, "stable_charges": [2, 1, 0, -1], "transition_levels": [{"charges": "+2/+1", "above_valence_band_eV": 0.15, "below_conduction_band_eV": 2.08}, {"charges": "+1/0", "above_valence_band_eV": 0.54, "below_conduction_band_eV": 1.69}, {"charges": "0/-1", "above_valence_band_eV": 0.99, "below_conduction_band_eV": 1.24}], "capture_of_a_carrier": {"charge_before": 0, "captures": "electron", "zero_phonon_line_eV": 1.24, "relaxation_energy_eV": 0.27, "mean_phonon_energy_meV": 82, "huang_rhys_factor": 3.3, "classical_barrier_to_nonradiative_capture_eV": 0.87, "emission_peak_if_radiative_eV": 0.97, "emission_width_at_300_K_eV": 0.37}}, "structure": {"cell": {"a": 4.356}, "sites": [["Si", "4a", 0, 0, 0], ["C", "4c", 0.25, 0.25, 0.25]], "relaxed_in": "r²SCAN", "starting_structure": "a measured one from the Crystallography Open Database"}, "ground_state": {"method": "r²SCAN", "program": "our DFT code", "energy_above_hull_meV_per_atom": 0, "magnetic_order": "none"}, "notes_on_the_results": {"notes": ["Charges from +2 to −4 were calculated, in a supercell of 72 atoms whose images lie 9.7 Å apart. There, at one mean-value k-point, away from Γ, VASP relaxed 31 defect structures with PBEsol, and then, with r²SCAN, the best at each charge that the defect held. A relaxation stops, often at its first step in the second functional, once it is predicted to gain under 4 meV more in the first or 8 meV in the second, and that gain is counted. One that runs out of steps may have up to 50 meV left. The size correction (after Kumagai and Oba) uses a static permittivity of 9.8.", "VASP then relaxed the perfect cell and seven of the defect's structures in HSE06, on the same lattice. The perfect cell's atoms hardly moved. The valence-band top is the perfect cell's highest level, moved by r²SCAN's step from its k-point to the true top, and the gap of 2.2 eV is HSE06's by our DFT code.", "With r²SCAN, VASP also relaxed the states that are stable or nearly so in a larger supercell, of 144 atoms whose images lie 12.7 Å apart, and corrected them likewise. That changed their energies by −0.22 eV at +2, −0.04 eV at +1, +0.01 eV at 0 and −0.02 eV at −1. HSE06 wasn't run in that cell, and its energies at those charges are given the same changes. A still larger cell might move a level by up to as much again, either way.", "As the Fermi level rises through the gap, the defect's charge goes from +2 to +1, then 0, then −1. (+2/+1) lies 0.15 eV above the valence-band top and 2.08 eV below the conduction-band bottom. (+1/0) lies 0.54 eV above the valence-band top and 1.69 eV below the conduction-band bottom. (0/−1) lies 0.99 eV above the valence-band top and 1.24 eV below the conduction-band bottom.", "Counting from the valence-band top, the study from r²SCAN's energies, in the same gap, has (+2/+1) at 0.47 eV; (+1/0) at 0.91 eV; (0/−1) at 1.36 eV.", "At a charge of −1, with three unpaired electrons and 71% of the atoms' spin on one Ni, it has 4 C at 1.98 Å, where Si had 4 C at 1.89 Å. At a charge of 0, with two unpaired electrons and 69% of the atoms' spin on one Ni, it has 4 C at 1.95 Å, where Si had 4 C at 1.89 Å. At a charge of +1, with one unpaired electron and 63% of the atoms' spin on one Ni, it has 4 C at 1.91 to 1.94 Å, where Si had 4 C at 1.89 Å. At a charge of +2, it has 4 C at 1.91 Å, where Si had 4 C at 1.89 Å.", "The defect's own relaxation in HSE06 gained 0.02 eV at +2, 0.00 eV at +1, 0.01 eV at 0, 0.01 eV at −1, 0.02 eV at −2, 0.03 eV at −3 and 0.01 eV at −4.", "At a charge of 0 the defect can capture an electron from the conduction-band bottom, which frees 1.24 eV. The atoms then move, by 0.6 amu^½ Å in mass-weighted distance, and give 0.27 eV to phonons, so the emission peaks at 0.97 eV. Of that relaxation, 0.10 eV is the correction for the cell's size, mostly for the ions' polarisation beyond it. The motion and its forces are only those within the cell. By the forces that set off that motion, the phonons' mean energy is 82 meV, and so the Huang–Rhys factor is 3.3. That makes the band 0.35 eV wide at half its height in the cold, and 0.37 eV at 300 K. The two states' parabolas cross 0.87 eV up, which is the classical barrier to capture without light. Any error in HSE06's gap passes into these energies. Stiff modes rule the phonons' mean energy, so the Huang–Rhys factor is a lower bound. This isn't the light of a transition within Ni's own d or f shells, which wasn't calculated. In our one test, HSE06 put the emission of C in GaN 0.6 eV too low.", "Where Ni has a partly filled d or f shell, its levels are less sure, since its starting structures and spins come from semilocal functionals, and a hybrid too can misplace such a shell. That near the valence-band top, and at so high a charge, (+2/+1) may not lie in the gap at all, given the error of the correction for the cell's size.", "The functionals r²SCAN, HSE06 and DD-RSH-CAM agree that this defect can turn positive (a donor level) or negative (an acceptor level), but not on its charges: in r²SCAN and HSE06 it is stable at a charge of +2, +1, 0 and −1; in DD-RSH-CAM at +1, 0, −1 and −2. A level counts here however deep it is, and needn't dope the crystal. Of the levels that can be compared, (0/−1) differs most: r²SCAN, HSE06 and DD-RSH-CAM put it 61%, 44% and 39% of the way up their gaps, and differ by 22% of the gap. These results aren't independent: each hybrid starts from r²SCAN's structures and spins and tries no other charge, and r²SCAN takes HSE06's band edges.", "Across a series of dopants on Si's site in this crystal, r²SCAN, HSE06 and DD-RSH-CAM mostly agree on the trend of the levels that all three give as values. Among 16 dopants, 63 pairs of those levels have the same charges and lie at least 5% of the gap apart in some functional, and all three put 58 of these pairs in the same order. That leaves out any level that one of them doesn't settle, on which they may agree less. On whether a dopant can turn positive, negative, both or neither anywhere in the gap, they agree for 14 of the 20 whose stable charges all three give."]}, "run_times": {"this_property": ["Our DFT code, r²SCAN single point (2 atoms, 432 k-points): 3 s on 4 vCPUs (AMD EPYC).", "Our DFT code, HSE06 single point with band energies (2 atoms, 432 k-points, bands at 1 k-point): 4 s on 16 vCPUs (AMD EPYC).", "Our DFT code, r²SCAN single point with band energies (2 atoms, 10×10×10 k-mesh, bands at 4 k-points): 3 s on 4 vCPUs (AMD EPYC).", "Our DFT code, r²SCAN DFPT Γ-point phonons, permittivity and Born charges with their ground state (2 atoms, 432 k-points, further k-points of its own for the field's response): 5 s on 4 vCPUs (AMD EPYC).", "pydefect, finite-size charge corrections, 43 runs: 2 to 3 s each on 4 vCPUs (AMD EPYC), summing to 1.8 min.", "Its runs, timed or not, include those on the perfect crystal, and the semilocal search for the defect's structures."]}}